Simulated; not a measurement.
{"formula": "Co4Pt", "space_group": "I4/m", "property": "relaxed structure and formation energy", "method": {"name": "r²SCAN", "program": "dft", "known_error": "On magnetic metals in our tests, it missed measured formation enthalpies by 0.08 eV per atom and volumes by 2% on average. Its competing phases and elements may have used one too. Put on one zero, their energies agreed within 0.13 meV per atom in nine of ten, but about one magnetic run in fifty ended in another state."}, "notes": ["A learned potential took the relaxation's first steps, and DFT finished it. No distortion of lower symmetry was looked for, except any that an order of spins or orbitals brings, so the crystal may be unstable against one.", "The values with spin–orbit coupling rest on a further run, with no atom moved and the spins started along c. All the others leave it out.", "The hull is built from a list of measured and predicted phases of these elements, in the same method. Most of those were relaxed by a learned potential and then loosely by DFT, which in a few left the potential's cell as it was.", "In our tests the cohesive energies of 22 transition metals missed by 0.4 eV per atom on average, and a compound carries its elements' errors in proportion.", "The states at the Fermi level are averaged over about 0.1 eV.", "The formation energy is relative to ferromagnetic fcc Co (lower in r²SCAN than its usual form) and fcc Pt.", "Our list of phases has no other structure of this formula, so none was compared.", "r²SCAN puts the magnetic metals Cr, Fe and Co too low in energy beside many of their compounds, so one that has been made can seem unstable, most of all where that element is among its competing phases. In our tests, the formation energies of CoSb, Co₂P, Zr₂Co, HfCo₂, FeGe, FeSi and Cr₃Si lay about 0.1 to 0.2 eV per atom above measured ones, but those of Pt's alloys with Cr or Fe (CrPt₃, FePt, FePt₃ and Fe₃Pt) lay about as far below.", "r²SCAN can give a metal moments that are too large, or that the real one lacks, and can choose the wrong order."], "values": {"formation_energy_eV_per_atom": -0.036, "energy_above_hull_meV_per_atom": 58, "cohesive_energy_eV_per_atom": 4.95, "band_gap_eV": 0.0, "states_at_fermi_level_per_eV_per_atom": 0.92, "unenhanced_sommerfeld_coefficient_mJ_per_K2_per_mol_of_atoms": 2.16, "density_g_per_cm3": 12.05, "volume_Å3_per_atom": 11.88, "magnetic_order": "ferromagnetic", "kind_of_order_is_decided_in_this_method": true, "net_moment_μB_per_formula_unit": 8.07, "formation_energy_with_spin_orbit_eV_per_atom": -0.033, "band_gap_with_spin_orbit_eV": 0.0, "states_at_fermi_level_with_spin_orbit_per_eV_per_atom": 0.93, "dimensions_of_bonding": 3, "is_polar": false, "nearest_neighbours_Å": {"Co–Co": 2.46, "Co–Pt": 2.57}, "neighbours": {"Co": "9 Co (1 at 2.46, 4 at 2.51 and 4 at 2.62 Å) and 3 Pt (1 at 2.57 and 2 at 2.58 Å) [cuboctahedron]", "Pt": "12 Co (4 at 2.57 and 8 at 2.58 Å) [cuboctahedron]"}, "shortest_distances_of_other_pairs_Å": {"Pt–Pt": 3.61}, "lowest_mixture_of_other_formulas": [{"formula": "Co3Pt", "space_group": "P6_3/mmc", "share_of_atoms": 0.8, "formation_energy_eV_per_atom": -0.117, "structure_is_from": "the Materials Project"}, {"formula": "Co", "share_of_atoms": 0.2}], "energy_above_that_mixture_meV_per_atom": 58}, "structure": {"cell": {"a": 5.739, "c": 3.606}, "sites": [["Co", "8h", 0.192, 0.4047, 0], ["Pt", "2a", 0, 0, 0]], "relaxed_in": "r²SCAN", "before_relaxation": {"source": "a calculated one from the Alexandria database", "space_group": "I4/m", "cell": {"a": 5.744, "c": 3.632}, "sites": [["Co", "8h", 0.1922, 0.4056, 0], ["Pt", "2a", 0, 0, 0]]}}, "notes_on_the_results": {"notes": ["The relaxed crystal is itself among the listed phases, one from Alexandria."]}, "run_times": {"relaxation_and_ground_state": ["The learned potential PET-OMat, first guess at the structure, which DFT may not use (5 atoms): 8 s on 4 vCPUs (AMD EPYC).", "r²SCAN single point, 8 runs: from 5 s (5 atoms, 768 k-points, light settings) to 37 s (5 atoms, 768 k-points, spin-polarised, light settings) on 4 vCPUs (AMD EPYC), summing to 2.2 min.", "r²SCAN single point, 7 runs (spin-polarised): from 8 s (10 atoms, 384 k-points, light settings) to 26 s (10 atoms, 784 k-points) on 16 vCPUs (AMD EPYC), summing to 94 s.", "r²SCAN relaxation, 6 runs (spin-polarised): from 9 s (5 atoms, 640 k-points, 7 steps) to 50 s (10 atoms, 320 k-points, 10 steps) on 16 vCPUs (AMD EPYC), summing to 2.5 min.", "r²SCAN single point (5 atoms, 768 k-points, spin-polarised, light settings): 28 s on 4 vCPUs (AMD EPYC).", "r²SCAN single point with band energies (5 atoms, 1,440 k-points, bands at 537 k-points, spin-polarised): 16 s on 16 vCPUs (AMD EPYC).", "r²SCAN single point with density of states (5 atoms, 375 k-points, 3,000-point k-mesh for the density of states, spin-polarised): 25 s on 16 vCPUs (Intel Xeon).", "r²SCAN+SOC single point with density of states (5 atoms, 375 k-points, 3,000-point k-mesh for the density of states): 59 s on 16 vCPUs (AMD EPYC).", "Together these used 1.7 vCPU-hours."]}}